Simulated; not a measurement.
{"formula": "KHf2(PO4)3", "space_group": "R-3c", "property": "refractive index and optical absorption", "method": {"name": "r²SCAN by independent particles, moved to HSE06's gap, without excitons, local fields, phonons or spin–orbit coupling", "program": "dft", "known_error": "In our tests on 54 crystals with direct gaps over 1.2 eV, it missed the refractive index measured below the gap by 3% on average, while Abbe numbers were about a quarter too high, and absorption near the edge was often only half the measured."}, "notes": ["The onsets share the error of HSE06's gap. In our tests on 19 crystals other than halides to which it gave over 6 eV, HSE06 missed the measured gap, mostly an edge of absorption, by 0.65 eV on average, and was usually too narrow.", "Coordinates of k are in the reciprocal axes of the conventional cell.", "The remaining notes are on the crystal's structure and ground state.", "The gap in r²SCAN is typically 20 to 30% too narrow, by our tests."], "structure": {"cell": {"a": 8.73, "c": 23.877}, "sites": [["K", "6b", 0, 0, 0], ["Hf", "12c", 0, 0, 0.1494], ["P", "18e", 0.287, 0, 0.25], ["O", "36f", 0.0258, 0.1982, 0.9041], ["O", "36f", 0.0431, 0.2103, 0.1987]], "relaxed_in": "r²SCAN", "starting_structure": "a calculated one from the Materials Cloud three-dimensional crystals database, as copied in the data set Massive Atomic Diversity"}, "values": {"refractive_index_at_long_wavelengths": 1.63, "electronic_permittivity": 2.66, "refractive_index_at_589_nm": 1.65, "refractive_index_at_589_nm_by_polarisation": {"across c": 1.64, "along c": 1.66}, "birefringence_at_long_wavelengths": 0.017, "birefringence_at_589_nm": 0.018, "abbe_number": 60, "onset_of_direct_absorption_at_1_per_μm_eV": 7.23, "onset_above_band_gap_eV": 0.19, "onset_of_direct_absorption_at_10_per_μm_eV": 7.37, "direct_absorption_at_589_nm_per_μm": 0, "efficiency_of_an_ideal_solar_cell_0.5_μm_thick_by_direct_absorption_percent": 0.0}, "ground_state": {"method": "r²SCAN", "program": "dft", "energy_above_hull_meV_per_atom": 0, "magnetic_order": "none"}, "notes_on_the_results": {"notes": ["Every transition is moved up by 1.24 eV, which makes the least direct gap 7.06 eV, as in HSE06. The band gap in HSE06 is 7.03 eV, and without phonons nothing is absorbed between the two.", "The transition across r²SCAN's least direct gap, at a point near k = (0, 0, 0.69), is weak: its Kane energy 2|p|²/m is 0.01 eV, as a mean over polarisations (0.00 across c and 0.03 along c). The first transition at that point whose mean Kane energy is 1 eV or more lies 0.39 eV higher.", "Some polarisation reaches 1 per μm at 7.21 eV, and at 7.30 eV all of them do, a spread of 0.09 eV. By axis, it is first reached at 7.21 eV across c and 7.30 eV along c.", "Up to 14 eV, the mean ε₂, smoothed by 0.1 eV, has peaks of 3.7 at 8.2 eV, 2.1 at 9.5 eV and 3.2 at 12.5 eV."]}, "run_times": {"this_property": ["HSE06 single point with band energies (36 atoms, 16 k-points, bands at 4 k-points): 36 s on 16 vCPUs (AMD EPYC).", "r²SCAN single point with independent-particle optics (36 atoms, 50 k-points, 287 bands, k·p interpolation between the k-points): 2.4 min on 4 vCPUs (AMD EPYC).", "r²SCAN single point with independent-particle optics (36 atoms, 50 k-points, 1 k-point for the optics, 96 empty bands): 42 s on 4 vCPUs (AMD EPYC).", "Together these used 22 vCPU-minutes."]}}